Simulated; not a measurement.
{"formula": "Y2CuAu3Al4", "space_group": "P-4m2", "property": "Mössbauer parameters", "of": {"nucleus": "197Au"}, "method": {"name": "r²SCAN", "program": "dft", "known_error": "Those of linear gold(I) were 11 to 38% too small, and those of square-planar gold(III) up to 1.9 mm/s off, most of all where the measured one is near zero."}, "notes": ["Spin–orbit coupling is left out, which can move the gradients at and beside Au. In our tests it moved some heavy elements' by next to nothing, and Bi's in Bi₂Se₃ by over half.", "The line was fitted to shifts from −1.47 to +2.45 mm/s, so one outside that range may be further off."], "caution": "Some of these results are doubtful; see the notes after them.", "structure": {"cell": {"a": 4.247, "c": 10.487}, "sites": [["Y", "2g", 0, 0.5, 0.2436], ["Cu", "1a", 0, 0, 0], ["Au", "1b", 0.5, 0.5, 0], ["Au", "2g", 0, 0.5, 0.6375], ["Al", "1c", 0.5, 0.5, 0.5], ["Al", "1d", 0, 0, 0.5], ["Al", "2g", 0, 0.5, 0.8735]], "relaxed_in": "r²SCAN", "starting_structure": "a calculated one from the Alexandria database"}, "values": {"sites": {"Au1": {"isomer_shift_mm_per_s": null, "quadrupole_splitting_mm_per_s": -0.93, "Vzz_1e21_V_per_m2": -8.79, "asymmetry": 0, "Vzz_axis": "along c"}, "Au2": {"isomer_shift_mm_per_s": null, "quadrupole_splitting_mm_per_s": 0.75, "Vzz_1e21_V_per_m2": 7.04, "asymmetry": 0.07, "Vzz_axis": "along c (towards a neighbouring Al)"}}}, "ground_state": {"method": "r²SCAN", "program": "dft", "energy_above_hull_meV_per_atom": 10, "magnetic_order": "none"}, "notes_on_the_results": {"notes": ["The parameters are for atoms at rest. Velocities are for the γ ray of 77.3 keV. The splitting has the sign of eQVzz, for the ground level's tabulated quadrupole moment Q of +547 mb (Stone, IAEA, INDC(NDS)-0833, 2021). A site's number counts its element's sites in the structure's order.", "At Au1 the isomer shift comes out as +4.71 mm/s.", "At Au1, a coarser mesh of k-points changes the quadrupole splitting by 0.06 mm/s.", "At Au2 the isomer shift comes out as +5.67 mm/s.", "By Löwdin's projections in the DFT code, Au1's d orbitals hold 9.57 electrons, and dxy + dx²−y² − (dxz + dyz)/2 − dz² is +0.01, with z along the axis of Vzz; Au2's d orbitals hold 9.54 electrons, and dxy + dx²−y² − (dxz + dyz)/2 − dz² is +0.01, with z along the axis of Vzz. These counts move charge from anions to cations, so they compare only between sites with like neighbours, and to about 0.03 electron. A positive imbalance makes Vzz more positive, but uneven p orbitals, which aren't counted, often outweigh it.", "The isomer shift is against a source in Pt, from the density at the nucleus by a straight line that is fitted to the measured shifts of 12 sites. It misses those by nearly a fifth of their range, so the shift isn't given as a value."]}, "run_times": {"this_property": ["r²SCAN single point with electric field gradients (10 atoms, 2,250 k-points): 3.6 min on 4 vCPUs (Intel Xeon).", "r²SCAN single point with electric field gradients on a coarser k-mesh as a check (10 atoms, 968 k-points): 53 s on 4 vCPUs (Intel Xeon).", "r²SCAN single point (10 atoms, 486 k-points): 22 s on 4 vCPUs (AMD EPYC).", "Together these used 20 vCPU-minutes."]}}